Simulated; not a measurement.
{"formula": "MgCd2ZnSe4", "space_group": "I-4", "property": "point defect", "of": {"defect": "N on Se's site"}, "method": {"name": "r²SCAN+rVV10 supercell at one k-point, searched from several starting structures in PBEsol, corrected for its size, and set against HSE06's band edges", "program": "VASP 6.6.1, with our DFT code for the band edges and the permittivity, and pydefect 0.10.1 for the correction", "known_error": "Twenty-four acceptors' levels were 0.26 eV from measured ones on average, and mostly too deep, and localised holes were up to 0.8 eV too deep; formation energies were 0.5 eV off for Schottky and Frenkel pairs, nearly all in halides, and a like calculation of neutral oxygen vacancies was 0.8 eV off."}, "notes": ["Charges from +3 to −1 were calculated, in a supercell of 48 atoms whose images lie 11.1 Å apart. There, at one mean-value k-point, away from Γ, VASP relaxed 14 defect structures with PBEsol, and then, with r²SCAN+rVV10, the best at each charge that the defect held. A relaxation stops, often at its first step in the second functional, once it is predicted to gain under 4 meV more in the first or 8 meV in the second, and that gain is counted. One that runs out of steps may have up to 50 meV left. The size correction (after Kumagai and Oba) uses a static permittivity of 8.8.", "N₂ is taken as no richer than at 1000 K and 1 bar, and all else is at 0 K.", "The remaining notes are on the crystal's structure and ground state.", "The gap in r²SCAN+rVV10 is typically 20 to 30% too narrow, by our tests."], "caution": "Some of these results are doubtful; see the notes after them.", "structure": {"cell": {"a": 5.946, "c": 11.843}, "sites": [["Mg", "2a", 0, 0, 0], ["Cd", "2b", 0, 0, 0.5], ["Cd", "2c", 0, 0.5, 0.25], ["Zn", "2d", 0, 0.5, 0.75], ["Se", "8g", 0.2299, 0.2579, 0.8716]], "relaxed_in": "r²SCAN+rVV10", "starting_structure": "a calculated one from the Open Quantum Materials Database"}, "values": {"host_band_gap_eV": 2.23, "stable_charges": [1, 0, -1], "transition_levels": [{"charges": "+1/0", "above_valence_band_eV": null, "below_conduction_band_eV": null}, {"charges": "0/-1", "above_valence_band_eV": 0.36, "below_conduction_band_eV": 1.86}], "formation_energy_with_fermi_level_at_valence_band_top_eV": {"+1": 3.09, "0": 3.18, "-1": 3.54}, "formation_energy_with_fermi_level_in_mid_gap_eV": 2.43, "growth_for_these_energies": {"favours_the_defect": "most", "chemical_potentials_from_elements_at_0_K_eV": {"N": -1.03, "Se": -1.45}, "in_equilibrium_with": ["the phases into which the crystal would decompose, in its place", "elemental Cd", "N₂ gas at 1000 K and 1 bar", "solid MgSe from the Materials Project", "solid ZnSe from the Materials Project"]}, "unpaired_electrons": {"+1": 0, "0": 1, "-1": 0}}, "ground_state": {"method": "r²SCAN+rVV10", "program": "our DFT code", "energy_above_hull_meV_per_atom": 12, "magnetic_order": "none"}, "notes_on_the_results": {"notes": ["Aligned by the mean electrostatic potential, HSE06's valence-band top lies 0.30 eV below r²SCAN+rVV10's, and its conduction-band bottom 0.20 eV above r²SCAN+rVV10's, whose gap is 1.72 eV with the supercell's settings. Unless it is said below, a deep level stays put while those edges move, so its depth changes by that edge's shift.", "The level (+1/0) isn't settled, since if the localised hole comes out too deep, it comes out too near the valence band. The crossing (+1/−1) doesn't depend on that, and lies 0.23 eV above the valence-band top. At the level (0/−1) the hole is localised on a single N (one with 2 Cd, 1 Mg and 1 Zn neighbours), though it is at the point of spreading. Its energy is taken from the orbital that it empties, in the distorted cell with that orbital filled, since r²SCAN would spread it out, and moves with the valence-band top from r²SCAN to HSE06. In our tests holes that spread this far over their neighbours came out 0.2 to 0.3 eV too deep in a cell of the usual size.", "At a charge of −1, it has 1 Zn at 1.94 Å, 1 Mg at 2.01 Å and 2 Cd at 2.20 Å, where Se had 1 Zn at 2.45 Å, 1 Mg at 2.56 Å and 2 Cd at 2.64 Å. At a charge of +1, it has 1 Zn at 1.99 Å, 1 Se at 2.00 Å, 1 Mg at 2.07 Å and 1 Cd at 2.25 Å, where Se had 1 Zn at 2.45 Å, 1 Mg at 2.56 Å and 2 Cd at 2.64 Å (of which 1 Cd is now 4.39 Å away), and lies 1.1 Å off the site, and one Se atom has moved 1.0 Å towards the defect's site. At a charge of 0 the defect has the localised hole. 34% of its orbital is on one N, with 7% on one Se and 7% on one Cd nearby. The N's bond to Zn, of 1.94 Å, lengthens by 0.01 Å, its bond to Mg, of 2.01 Å, lengthens by 0.06 Å, and its 2 bonds to Cd, of 2.20 Å, lengthen by between 0.01 and 0.23 Å.", "These energies put the crystal 12 meV per atom above its competing phases of other formulas, which is within the functional's error, so it is taken as level with them, which narrows the chemical potentials' range or fixes them.", "The following capture's numbers are only for information, and aren't settled, since the carrier is loosely trapped, and in GaN such a one's emission came out 0.8 eV too low. At a charge of 0 the defect can capture an electron from the conduction-band bottom, which frees 1.86 eV. The atoms then move, by 2.8 amu^½ Å in mass-weighted distance, and give 0.34 eV to phonons, so the emission peaks at 1.52 eV. Of that relaxation, 0.11 eV is the correction for the cell's size, mostly for the ions' polarisation beyond it. The motion and its forces are only those within the cell. By the forces that set off that motion, the phonons' mean energy is 30 meV, and so the Huang–Rhys factor is 11. That makes the band 0.24 eV wide at half its height in the cold, and 0.33 eV at 300 K. The two states' parabolas cross 1.7 eV up, which is the classical barrier to capture without light. Any error in HSE06's gap passes into these energies.", "These numbers aren't settled, and are only for information. Counted from the valence-band top, the runs put the level (+1/0) at 0.09 eV.", "The charge 0 is stable by only 0.13 eV, which is within this method's error, so it may not be stable at all. Only the nearest neighbours are listed, so longer bonds may be left out."]}, "run_times": {"this_property": ["Our DFT code, r²SCAN single point, 2 runs (8 atoms): 6 s (4×4×4 k-mesh) and 14 s (200 k-points) on 4 vCPUs.", "Our DFT code, r²SCAN single point with band energies, 3 runs (8 atoms): from 11 s (4×4×4 k-mesh, bands at 62 k-points) to 14 s (5×5×5 k-mesh, bands at 4 k-points) on 4 vCPUs, summing to 39 s.", "Our DFT code, HSE06 single point (8 atoms, 4×4×4 k-mesh): 39 s on 16 vCPUs (AMD EPYC).", "Our DFT code, r²SCAN DFPT Γ-point phonons, permittivity and Born charges with their ground state (8 atoms, 75 k-points, further k-points of its own for the field's response): 43 s on 16 vCPUs (AMD EPYC).", "pydefect, finite-size charge corrections, 19 runs: 2 to 3 s each on 4 vCPUs (AMD EPYC), summing to 40 s.", "Its runs, timed or not, include those on the perfect crystal, and any on an element, but not those behind its hull of competing phases."]}}